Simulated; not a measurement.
{"formula": "Ni5Ga", "space_group": "Cmmm", "property": "orbital make-up of the electronic states", "method": {"name": "r²SCAN, with Löwdin's projections of the states", "program": "our DFT code", "known_error": "In our tests on 61 crystals, our DFT code and VASP agreed within 0.05 eV on a centre and 1 point on a share nine times in ten, but another choice of orbitals often changes a share by 10 to 60% of itself, and typically moves a centre by 0.1 eV, or by 0.3 for an early metal's d and 0.7 for a metal's p."}, "notes": ["Our DFT code projects the states on free atoms' orbitals, made orthogonal by Löwdin's method, and our own script averages over energy, so counts and shares are approximate.", "A shell's centre is the mean energy of the middle 80% of its filled states, over all its element's atoms, and its marks are the means around their 10% and 90% points. Its count includes its share of the bonds, so a formally empty shell has one too.", "Energies are from the Fermi level, and states are counted down to −12 eV, or −17 for Ga 4s and Ga 4p. A shell may have gaps between its marks, so its centre is a mean and needn't be a level. Weight in a distant band can pull a mark far out, and the centre too.", "Densities of states are of both spins, and are converged to about 5%, except beside narrow peaks and in dips. Those at the Fermi level are averaged over about 0.1 eV, so beside a steep edge they take in its tail.", "The rest of the states lies in shells that aren't named, such as most elements' outer s, or in no orbital, as between the atoms. Most metals' empty p shells aren't projected on, so their neighbours' counts and shares take in part of that weight.", "The remaining notes are on the crystal's structure and ground state.", "r²SCAN can give a metal moments that are too large, or that the real one lacks, and can choose the wrong order."], "structure": {"cell": {"a": 3.543, "b": 10.493, "c": 3.513}, "sites": [["Ni", "2a", 0, 0, 0], ["Ni", "4i", 0, 0.3307, 0], ["Ni", "4j", 0, 0.1678, 0.5], ["Ga", "2c", 0.5, 0, 0.5]], "relaxed_in": "r²SCAN", "starting_structure": "a calculated one from the Alexandria database"}, "values": {"filled_shells": {"Ni 3d": {"electrons_per_atom": 8.8, "centre_eV": -2.1, "lower_mark_eV": -4.0, "upper_mark_eV": -0.7}, "Ga 4s": {"electrons_per_atom": 1.3, "centre_eV": -7.75, "lower_mark_eV": -10.0, "upper_mark_eV": -3.2}, "Ga 4p": {"electrons_per_atom": 2.6, "centre_eV": -4.41, "lower_mark_eV": -7.4, "upper_mark_eV": -1.7}}, "states_at_the_fermi_level_per_eV_per_atom": 0.74, "mean_states_per_eV_per_atom_in_ranges_from_the_fermi_level": {"−1.5 to 0 eV": 1.88, "−0.3 to 0 eV": 0.98, "0 to 0.3 eV": 0.78, "0 to 1.5 eV": 0.52}, "shares_at_the_fermi_level_percent": {"Ni 3d": 88, "Ga 4p": 4, "Ga 4s": 2, "the rest": 7}, "states_at_the_fermi_level_per_eV_per_atom_of_its_element": {"Ni 3d": 0.78, "Ga 4s": 0.067, "Ga 4p": 0.16}}, "ground_state": {"method": "r²SCAN", "program": "our DFT code", "energy_above_hull_meV_per_atom": 17, "magnetic_order": "ferromagnetic"}, "notes_on_the_results": {"notes": ["Within 1.5 eV of the Fermi level the density of states, per eV and atom and averaged over about 0.1 eV, is highest (2.81) at −0.85 eV. Within 1.5 eV of the Fermi level it is lowest (0.33) at +1.05 eV."]}, "run_times": {"this_property": ["Our DFT code, r²SCAN single point with density of states (6 atoms, 1,210 k-points, 7,600-point k-mesh for the density of states, spin-polarised): 60 s on 16 vCPUs (AMD EPYC)."]}}